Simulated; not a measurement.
{"formula": "TiPtCuAu", "space_group": "I-4m2", "property": "orbital make-up of the electronic states", "method": {"name": "r²SCAN, with Löwdin's projections of the states", "program": "our DFT code", "known_error": "In our tests on 61 crystals, our DFT code and VASP agreed within 0.05 eV on a centre and 1 point on a share nine times in ten, but another choice of orbitals often changes a share by 10 to 60% of itself, and typically moves a centre by 0.1 eV, or by 0.3 for an early metal's d and 0.7 for a metal's p."}, "notes": ["Our DFT code projects the states on free atoms' orbitals, made orthogonal by Löwdin's method, and our own script averages over energy, so counts and shares are approximate.", "A shell's centre is the mean energy of the middle 80% of its filled states, over all its element's atoms, and its marks are the means around their 10% and 90% points. Its count includes its share of the bonds, so a formally empty shell has one too.", "Energies are from the Fermi level, and states are counted down to −12 eV, or −17 for Ti 3d. A shell may have gaps between its marks, so its centre is a mean and needn't be a level. Weight in a distant band can pull a mark far out, and the centre too.", "Densities of states are of both spins, and are converged to about 5%, except beside narrow peaks and in dips. Those at the Fermi level are averaged over about 0.1 eV, so beside a steep edge they take in its tail.", "The rest of the states lies in shells that aren't named, such as most elements' outer s, or in no orbital, as between the atoms. Most metals' empty p shells aren't projected on, so their neighbours' counts and shares take in part of that weight.", "These states are calculated without spin–orbit coupling, which would split Au 5d and Pt 5d."], "structure": {"cell": {"a": 3.929, "c": 7.66}, "sites": [["Ti", "2a", 0, 0, 0], ["Pt", "2c", 0, 0.5, 0.25], ["Cu", "2b", 0, 0, 0.5], ["Au", "2d", 0, 0.5, 0.75]], "relaxed_in": "r²SCAN", "starting_structure": "a calculated one from the Alexandria database"}, "values": {"filled_shells": {"Ti 3d": {"electrons_per_atom": 2.9, "centre_eV": -2.78, "lower_mark_eV": -6.5, "upper_mark_eV": -0.4}, "Pt 5d": {"electrons_per_atom": 9.0, "centre_eV": -4.2, "lower_mark_eV": -6.7, "upper_mark_eV": -2.3}, "Cu 3d": {"electrons_per_atom": 9.7, "centre_eV": -3.22, "lower_mark_eV": -4.9, "upper_mark_eV": -2.3}, "Au 5d": {"electrons_per_atom": 9.5, "centre_eV": -6.01, "lower_mark_eV": -7.2, "upper_mark_eV": -3.4}}, "states_at_the_fermi_level_per_eV_per_atom": 0.4, "mean_states_per_eV_per_atom_in_ranges_from_the_fermi_level": {"−1.5 to 0 eV": 0.35, "−0.3 to 0 eV": 0.27, "0 to 0.3 eV": 1.33, "0 to 1.5 eV": 1.13}, "shares_at_the_fermi_level_percent": {"Ti 3d": 56, "Pt 5d": 13, "Au 5d": 10, "Cu 3d": 3, "the rest": 18}, "states_at_the_fermi_level_per_eV_per_atom_of_its_element": {"Ti 3d": 0.89, "Pt 5d": 0.21, "Cu 3d": 0.053, "Au 5d": 0.16}}, "ground_state": {"method": "r²SCAN", "program": "our DFT code", "energy_above_hull_meV_per_atom": 82, "magnetic_order": "none"}, "notes_on_the_results": {"notes": ["Within 1.5 eV of the Fermi level the density of states, per eV and atom and averaged over about 0.1 eV, is highest (1.52) at +0.20 eV. Within 1.5 eV of the Fermi level it is lowest (0.25) at −0.10 eV.", "The remaining notes are on the crystal's structure and ground state.", "Spin–orbit coupling takes the ground state's density of states at the Fermi level from 0.40 to 0.13 per eV per atom."]}, "run_times": {"this_property": ["Our DFT code, r²SCAN single point with density of states (4 atoms, 10×10×10 k-mesh, 19×19×19 k-mesh for the density of states): 49 s on 4 vCPUs (AMD EPYC)."]}}